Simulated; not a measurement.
{"formula": "SrAgAlF6", "space_group": "P-31c", "property": "band gap", "method": {"name": "HSE06, without phonons or spin–orbit coupling, but for the values that name the coupling", "program": "dft", "known_error": "In our tests on ten ionic halides to which it gave 4 to 6 eV, HSE06 was 1.1 to 2.6 eV narrower than the measured band gap."}, "values": {"band_gap_eV": 5.12, "gap_type": "direct", "valence_top_at": "Γ", "conduction_bottom_at": "Γ", "least_direct_gap_eV": 5.12, "band_gap_with_spin_orbit_eV": 5.03}, "structure": {"cell": {"a": 5.661, "c": 9.487}, "sites": [["Ag", "2c", "1/3", "2/3", 0.25], ["Sr", "2b", 0, 0, 0], ["Al", "2d", "2/3", "1/3", 0.25], ["F", "12i", 0.0791, 0.3972, 0.6395]], "relaxed_in": "r²SCAN", "starting_structure": "a calculated one from the Open Quantum Materials Database"}, "ground_state": {"method": "r²SCAN", "program": "dft", "energy_above_hull_meV_per_atom": 45, "band_gap_eV": 3.56, "magnetic_order": "none"}, "notes_on_the_results": {"notes": ["The gap with spin–orbit coupling is HSE06's, less the 0.09 eV that the coupling takes from the gap in r²SCAN on this structure."]}, "run_times": {"this_property": ["HSE06 single point (18 atoms, 32 k-points): 22 s on 16 vCPUs (AMD EPYC).", "r²SCAN+SOC single point with band energies (18 atoms, 48 k-points, with a search for the band edges over many further k-points): 13 s on 16 vCPUs (AMD EPYC).", "Together these used 9.3 vCPU-minutes.", "Of these, the runs added for a study of the band edges with spin–orbit coupling (methods run: r²SCAN+SOC) used 3.5 vCPU-minutes.", "A calculation may also rest on runs that weren't added for it."]}}